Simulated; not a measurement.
{"formula": "Ba6RhO2", "space_group": "C2/m", "property": "one free layer's structure and bands, and the energy to peel it off the crystal", "method": {"name": "r²SCAN+rVV10", "program": "dft", "known_error": "Layers with moments or a Hubbard U are all but untested against measurement, and in our tests of r²SCAN+rVV10 on others its exfoliation energies lay within the wide scatter of measurements for three crystals and 35% under the one measurement for a fourth, and of gapless layers only graphene has been compared, whose work function it put 0.3 eV too low."}, "notes": ["Energies are for each Å² that the layer has in the crystal.", "The layer's values leave out spin–orbit coupling.", "r²SCAN can give a metal moments that the real one lacks, so the layer's may be false, and so may the bands that it has with them.", "The layer was relaxed with about 14 Å of vacuum between its images, keeping its symmetry, and wasn't tested for distortions or unstable vibrations. Its cell is converged to about 0.3% by its stress, with any steps made between relaxations in fixed cells.", "The space group and the ground state are the bulk crystal's, as are the sizes of the errors in the later notes, though their warnings about the method hold for the layer too."], "caution": "Some of these results are doubtful; see the notes after them.", "values": {"exfoliation_energy_meV_per_Å2": null, "exfoliation_energy_without_relaxing_the_layer_meV_per_Å2": 31.5, "layer_band_gap_eV": null, "layer_spacing_in_the_crystal_Å": 6.56, "shortest_contact_between_layers_Å": 4.59}, "structure": {"free_layer": {"layer_group_in_its_standard_setting": "c2/m11", "cell": {"a": 4.399, "b": 12.916, "gamma": 99.8}, "columns": ["element", "x", "y", "height_Å"], "atoms": [["Ba", 0.5289, 0.0578, -1.871], ["Ba", 0.7171, 0.4342, -1.338], ["Ba", 0.8815, 0.7631, -1.127], ["Ba", 0.1185, 0.2369, 1.127], ["Ba", 0.2829, 0.5658, 1.338], ["Ba", 0.4711, 0.9422, 1.871], ["Rh", 0.0, 0.0, 0.0], ["O", 0.2022, 0.4043, -0.092], ["O", 0.7978, 0.5957, 0.092]], "relaxed_in": "r²SCAN+rVV10"}, "bulk_crystal": {"cell": {"a": 14.712, "b": 4.35, "c": 12.167, "beta": 95.79}, "sites": [["Ba", "4i", 0.1123, 0, 0.2418], ["Ba", "4i", 0.1741, 0, 0.5836], ["Ba", "4i", 0.3796, 0, 0.0726], ["Rh", "2a", 0, 0, 0], ["O", "4i", 0.233, 0, 0.3955]], "relaxed_in": "r²SCAN+rVV10", "starting_structure": "a calculated one from the Alexandria database"}}, "ground_state": {"method": "r²SCAN+rVV10", "program": "dft", "energy_above_hull_meV_per_atom": 99, "magnetic_order": "none", "kind_of_order_is_decided_in_this_method": false}, "notes_on_the_results": {"notes": ["Those differ slightly, which adds to the error of any difference between the runs, and can by itself fail a check.", "As the free layer relaxes it breaks or forms bonds (Ba–Ba goes from 6.40 to 4.82 Å), so it's no longer the crystal's layer. So the relaxed layer's figures are unreliable, and none is given as a value. Its structure is given as its runs left it.", "The layer changes its shape when it's freed, with atoms moving by up to 1.0 Å.", "Unlike the crystal, the free layer has moments, from a start with parallel spins, which alone was tried.", "The shortest contact between the crystal's layers is Ba–Ba, which may be partly a chemical bond, unlike those in the van der Waals crystals of our tests.", "The remaining notes are on the crystal's structure and ground state.", "A rougher run with a net moment of 1 μB held in the primitive cell lay 7.5 meV per atom lower, so a state with moments probably lies lower."]}, "run_times": {"this_property": ["r²SCAN+rVV10 single point, 9 runs (9 atoms): from 13 s (52 k-points, cell with vacuum) to 46 s (52 k-points, spin-polarised, cell with vacuum) on 16 vCPUs (AMD EPYC), summing to 4.7 min.", "r²SCAN+rVV10 relaxation in a fixed cell, with its SCF unconverged, 10 runs (9 atoms, 52 k-points, spin-polarised, cell with vacuum): from 5.0 min to 20 min (5 steps) on 16 vCPUs (AMD EPYC), summing to 87 min.", "r²SCAN+rVV10 relaxation in a fixed cell, 10 runs (9 atoms, 52 k-points, spin-polarised, cell with vacuum): from 4.8 min (3 steps) to 25 min (9 steps) on 32 vCPUs (AMD EPYC), summing to 2.1 h.", "r²SCAN+rVV10 single point, 2 runs (9 atoms, 65 k-points, spin-polarised, cell with vacuum): 2.4 to 3.8 min each on 16 vCPUs (AMD EPYC).", "r²SCAN+rVV10 single point with band energies (9 atoms, 65 k-points, bands at 98 k-points, spin-polarised, cell with vacuum): 89 s on 16 vCPUs (AMD EPYC).", "Together these used 95 vCPU-hours."]}}